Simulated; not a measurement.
{"formula": "Au3In2Ga", "space_group": "Cmcm", "property": "orbital make-up of the electronic states", "method": {"name": "r²SCAN, with Löwdin's projections of the states", "program": "our DFT code", "known_error": "In our tests on 61 crystals, our DFT code and VASP agreed within 0.05 eV on a centre and 1 point on a share nine times in ten, but another choice of orbitals often changes a share by 10 to 60% of itself, and typically moves a centre by 0.1 eV, or by 0.3 for an early metal's d and 0.7 for a metal's p."}, "notes": ["Our DFT code projects the states on free atoms' orbitals, made orthogonal by Löwdin's method, and our own script averages over energy, so counts and shares are approximate.", "A shell's centre is the mean energy of the middle 80% of its filled states, over all its element's atoms, and its marks are the means around their 10% and 90% points. Its count includes its share of the bonds, so a formally empty shell has one too.", "Energies are from the Fermi level, and states are counted down to −12 eV, or −17 for In 5s, In 5p, Ga 4s and Ga 4p. A shell may have gaps between its marks, so its centre is a mean and needn't be a level. Weight in a distant band can pull a mark far out, and the centre too.", "Densities of states are of both spins, and are converged to about 5%, except beside narrow peaks and in dips. Those at the Fermi level are averaged over about 0.1 eV, so beside a steep edge they take in its tail.", "The rest of the states lies in shells that aren't named, such as most elements' outer s, or in no orbital, as between the atoms. Most metals' empty p shells aren't projected on, so their neighbours' counts and shares take in part of that weight.", "These states are calculated without spin–orbit coupling, which would split Au 5d and In 5p."], "structure": {"cell": {"a": 11.803, "b": 7.364, "c": 5.75}, "sites": [["Au", "4a", 0, 0, 0], ["Au", "8e", 0.3578, 0, 0], ["In", "8g", 0.1778, 0.1712, 0.25], ["Ga", "4c", 0, 0.6999, 0.25]], "relaxed_in": "r²SCAN", "starting_structure": "a calculated one from the Alexandria database"}, "values": {"filled_shells": {"Au 5d": {"electrons_per_atom": 9.6, "centre_eV": -5.08, "lower_mark_eV": -6.5, "upper_mark_eV": -3.8}, "In 5s": {"electrons_per_atom": 1.3, "centre_eV": -5.39, "lower_mark_eV": -8.4, "upper_mark_eV": -1.2}, "In 5p": {"electrons_per_atom": 2.0, "centre_eV": -3.61, "lower_mark_eV": -7.7, "upper_mark_eV": -0.4}, "Ga 4s": {"electrons_per_atom": 1.4, "centre_eV": -6.36, "lower_mark_eV": -9.3, "upper_mark_eV": -1.3}, "Ga 4p": {"electrons_per_atom": 2.2, "centre_eV": -3.68, "lower_mark_eV": -7.4, "upper_mark_eV": -0.5}}, "states_at_the_fermi_level_per_eV_per_atom": 0.33, "mean_states_per_eV_per_atom_in_ranges_from_the_fermi_level": {"−1.5 to 0 eV": 0.37, "−0.3 to 0 eV": 0.38, "0 to 0.3 eV": 0.31, "0 to 1.5 eV": 0.31}, "shares_at_the_fermi_level_percent": {"In 5p": 41, "Ga 4p": 20, "Au 5d": 13, "In 5s": 11, "Ga 4s": 5, "the rest": 11}, "states_at_the_fermi_level_per_eV_per_atom_of_its_element": {"Au 5d": 0.084, "In 5s": 0.11, "In 5p": 0.41, "Ga 4s": 0.091, "Ga 4p": 0.39}}, "ground_state": {"method": "r²SCAN", "program": "our DFT code", "energy_above_hull_meV_per_atom": 9, "magnetic_order": "none"}, "notes_on_the_results": {"notes": ["Within 1.5 eV of the Fermi level the density of states, per eV and atom and averaged over about 0.1 eV, is highest (0.43) at −0.90 eV. Within 1.5 eV of the Fermi level it is lowest (0.23) at +0.75 eV."]}, "run_times": {"this_property": ["Our DFT code, r²SCAN single point with density of states (12 atoms, 6×6×6 k-mesh, 1,452-point k-mesh for the density of states): 40 s on 16 vCPUs (AMD EPYC)."]}}